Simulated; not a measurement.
{"series": "Ions by the loss of Cl from TaCl2X, in the gas", "what_changes": "the ligand X", "about": "These values are gathered from the members' own records, and the series may have further members that aren't given here. A pair of members is compared in the methods that have both. The methods disagree on it if two put it in opposite orders, each by more than any stated margin, and it's otherwise too close to tell if one is within that margin. Signs are counted likewise. A percentage is null where the mean size is within the margin. Agreement between methods doesn't show that they're right.", "quantities": [{"quantity": "the threshold at 0 K of dissociative attachment, with the electron on what is lost, in eV", "methods_and_checks": ["A threshold is the least energy that an electron has to bring for the parts at rest, with no barrier or resonance calculated, and a negative one means that the step gives out energy. Single points in PySCF, in a triple-zeta basis with diffuse functions (quadruple zeta for CCSD(T)), on ωB97X-D3(BJ) structures, with a shared spin–orbit shift and, unless the value is vertical, zero-point energy. A member may never have been made. Each ion has the lowest form that any start reached. Other isomers weren't searched for, and may lie lower. Thresholds of attachment aren't checked against measurements."], "members": [{"member": "e⁻ + TaHCl2 → TaHCl + Cl⁻ (X = H)", "note": "The doublet of TaHCl lies too close to its quartet to be sure of its spin.", "ωB97M-V": 1.71, "PBE0-D3(BJ)": 1.72, "r²SCAN-D4": 1.76, "B2GP-PLYP-D3(BJ)": 1.82, "CCSD(T)": 1.75}, {"member": "e⁻ + TaMeCl2 → TaMeCl + Cl⁻ (X = Me)", "note": "The methods disagree on the spin of TaMeCl2: the singlet is lower in ωB97M-V, by up to 0.02 eV. The relaxed TaMeCl2 is taken as the triplet in every method. The methods disagree on the spin of TaMeCl: the doublet is lower in ωB97M-V, by up to 0.07 eV. The relaxed TaMeCl is taken as the quartet in every method.", "ωB97M-V": 1.57, "PBE0-D3(BJ)": 1.56, "r²SCAN-D4": 1.61, "B2GP-PLYP-D3(BJ)": 1.66, "CCSD(T)": 1.57}, {"member": "e⁻ + TaEtCl2 → TaEtCl + Cl⁻ (X = Et)", "note": "TaEtCl has 2 further Ta–H contacts at a bonding distance (2.09 Å). The methods disagree on the spin of TaEtCl: the quartet is lower in PBE0-D3(BJ), by up to 0.05 eV. The relaxed TaEtCl is taken as the doublet in every method. The singlet of TaEtCl2 lies too close to its triplet to be sure of its spin. Its own record has more doubts.", "ωB97M-V": 1.08, "PBE0-D3(BJ)": 1.32, "r²SCAN-D4": 1.29, "B2GP-PLYP-D3(BJ)": 1.25, "CCSD(T)": 1.16}, {"member": "e⁻ + TaFCl2 → TaFCl + Cl⁻ (X = F)", "note": "The triplet of TaFCl2 lies too close to its singlet to be sure of its spin. In ωB97M-V, TaFCl2 is a mixture of spins (⟨S²⟩ is 0.29, against 0.00 for a pure singlet), and no energy is corrected for that. Its own record has more doubts.", "ωB97M-V": 1.44, "PBE0-D3(BJ)": 1.28, "r²SCAN-D4": 1.38, "B2GP-PLYP-D3(BJ)": 1.4, "CCSD(T)": 1.33}, {"member": "e⁻ + TaCl3 → TaCl2 + Cl⁻ (X = Cl)", "note": "The methods disagree on the spin of TaCl3: the triplet is lower in PBE0-D3(BJ), by up to 0.03 eV. The relaxed TaCl3 is taken as the singlet in every method. The methods disagree on the spin of TaCl2: the doublet is lower in ωB97M-V, by up to 0.03 eV. The relaxed TaCl2 is taken as the quartet in every method. Its own record has more doubts.", "ωB97M-V": 1.38, "PBE0-D3(BJ)": 1.23, "r²SCAN-D4": 1.34, "B2GP-PLYP-D3(BJ)": 1.36, "CCSD(T)": 1.27}, {"member": "e⁻ + TaCl2Br → TaClBr + Cl⁻ (X = Br)", "note": "The methods disagree on the spin of TaCl2Br: the singlet is lower in ωB97M-V, by up to 0.04 eV. The relaxed TaCl2Br is taken as the triplet in every method. The methods disagree on the spin of TaClBr: the doublet is lower in ωB97M-V, by up to 0.02 eV. The relaxed TaClBr is taken as the quartet in every method.", "ωB97M-V": 1.21, "PBE0-D3(BJ)": 1.2, "r²SCAN-D4": 1.24, "B2GP-PLYP-D3(BJ)": 1.25, "CCSD(T)": 1.14}, {"member": "e⁻ + TaCl2I → TaClI + Cl⁻ (X = I)", "note": "The singlet of TaCl2I lies too close to its triplet to be sure of its spin. The doublet of TaClI lies too close to its quartet to be sure of its spin.", "ωB97M-V": 1.28, "PBE0-D3(BJ)": 1.27, "r²SCAN-D4": 1.31, "B2GP-PLYP-D3(BJ)": 1.31, "CCSD(T)": 1.21}, {"member": "e⁻ + TaCl2(NH2) → TaCl(NH2) + Cl⁻ (X = NH2, amido)", "note": "The methods disagree on the spin of TaCl2(NH2): the triplet is lower in PBE0-D3(BJ), by up to 0.06 eV. The relaxed TaCl2(NH2) is taken as the singlet in every method. The methods disagree on the spin of TaCl(NH2): the quartet is lower in PBE0-D3(BJ) and r²SCAN-D4, by up to 0.13 eV. The relaxed TaCl(NH2) is taken as the doublet in every method. Its own record has more doubts.", "ωB97M-V": 1.31, "PBE0-D3(BJ)": 1.43, "r²SCAN-D4": 1.47, "B2GP-PLYP-D3(BJ)": 1.45, "CCSD(T)": 1.31}, {"member": "e⁻ + TaCl2(NMe2) → TaCl(NMe2) + Cl⁻ (X = NMe2, dimethylamido)", "note": "The methods disagree on the spin of TaCl2(NMe2): the triplet is lower in PBE0-D3(BJ), by up to 0.02 eV. The relaxed TaCl2(NMe2) is taken as the singlet in every method. The methods disagree on the spin of TaCl(NMe2): the quartet is lower in PBE0-D3(BJ) and r²SCAN-D4, by up to 0.08 eV. The relaxed TaCl(NMe2) is taken as the doublet in every method. Its own record has more doubts.", "ωB97M-V": 1.25, "PBE0-D3(BJ)": 1.33, "r²SCAN-D4": 1.35, "B2GP-PLYP-D3(BJ)": 1.42, "CCSD(T)": 1.28}, {"member": "e⁻ + TaCl2(OH) → TaCl(OH) + Cl⁻ (X = OH, hydroxo)", "note": "The methods disagree on the spin of TaCl(OH): the doublet is lower in ωB97M-V, by up to 0.12 eV. The relaxed TaCl(OH) is taken as the quartet in every method. The triplet of TaCl2(OH) lies too close to its singlet to be sure of its spin. Its own record has more doubts.", "ωB97M-V": 1.48, "PBE0-D3(BJ)": 1.3, "r²SCAN-D4": 1.39, "B2GP-PLYP-D3(BJ)": 1.44, "CCSD(T)": 1.36}, {"member": "e⁻ + TaCl2(OMe) → TaCl(OMe) + Cl⁻ (X = OMe, methoxo)", "note": "The methods disagree on the spin of TaCl(OMe): the quartet is lower in PBE0-D3(BJ) and r²SCAN-D4, by up to 0.14 eV. The relaxed TaCl(OMe) is taken as the doublet in every method. In ωB97M-V, TaCl2(OMe) is a mixture of spins (⟨S²⟩ is 0.26, against 0.00 for a pure singlet), and no energy is corrected for that. Its own record has more doubts.", "ωB97M-V": 1.11, "PBE0-D3(BJ)": 1.23, "r²SCAN-D4": 1.24, "B2GP-PLYP-D3(BJ)": 1.25, "CCSD(T)": 1.16}, {"member": "e⁻ + TaCl2(OEt) → TaCl(OEt) + Cl⁻ (X = OEt, ethoxo)", "note": "The methods disagree on the spin of TaCl(OEt): the quartet is lower in PBE0-D3(BJ) and r²SCAN-D4, by up to 0.14 eV. The relaxed TaCl(OEt) is taken as the doublet in every method. In ωB97M-V, TaCl2(OEt) is a mixture of spins (⟨S²⟩ is 0.25, against 0.00 for a pure singlet), and no energy is corrected for that. Its own record has more doubts.", "ωB97M-V": 1.13, "PBE0-D3(BJ)": 1.24, "r²SCAN-D4": 1.25, "B2GP-PLYP-D3(BJ)": 1.26, "CCSD(T)": 1.22}], "agreement": {"margin": 0.05, "all methods": {"on_each_member's_sign": {"agree": 12, "disagree": 0}, "on_each_pair's_order": {"agree": 32, "disagree": 8, "too_close_to_tell": 26}}, "PBE0-D3(BJ) against ωB97M-V": {"on_each_member's_sign": {"agree": 12, "disagree": 0}, "on_each_pair's_order": {"agree": 34, "disagree": 6, "too_close_to_tell": 26}, "mean_difference": 0.0133, "mean_absolute_difference_as_percent_of_the_mean_size": 7.5, "mean_absolute_difference_in_changes_between_members_as_percent_of_their_mean_size": 65.7}, "r²SCAN-D4 against ωB97M-V": {"on_each_member's_sign": {"agree": 12, "disagree": 0}, "on_each_pair's_order": {"agree": 45, "disagree": 3, "too_close_to_tell": 18}, "mean_difference": 0.0567, "mean_absolute_difference_as_percent_of_the_mean_size": 6.6, "mean_absolute_difference_in_changes_between_members_as_percent_of_their_mean_size": 47.3}, "B2GP-PLYP-D3(BJ) against ωB97M-V": {"on_each_member's_sign": {"agree": 12, "disagree": 0}, "on_each_pair's_order": {"agree": 46, "disagree": 2, "too_close_to_tell": 18}, "mean_difference": 0.0767, "mean_absolute_difference_as_percent_of_the_mean_size": 7.0, "mean_absolute_difference_in_changes_between_members_as_percent_of_their_mean_size": 40.8}, "CCSD(T) against ωB97M-V": {"on_each_member's_sign": {"agree": 12, "disagree": 0}, "on_each_pair's_order": {"agree": 46, "disagree": 1, "too_close_to_tell": 19}, "mean_difference": -0.0158, "mean_absolute_difference_as_percent_of_the_mean_size": 4.8, "mean_absolute_difference_in_changes_between_members_as_percent_of_their_mean_size": 39.7}}}, {"quantity": "the threshold at 0 K of dissociative ionisation, in eV", "methods_and_checks": ["A threshold is the least energy that an electron has to bring for the parts at rest, with no barrier or resonance calculated, and a negative one means that the step gives out energy. Single points in PySCF, in a triple-zeta basis with diffuse functions (quadruple zeta for CCSD(T)), on ωB97X-D3(BJ) structures, with a shared spin–orbit shift and, unless the value is vertical, zero-point energy. A member may never have been made. Each ion has the lowest form that any start reached. Other isomers weren't searched for, and may lie lower. The check that follows covers only the members that are marked as within it. On 16 measured thresholds of dissociative ionisation (of halomethanes, three hydrides and three carbonyls), ωB97M-V is off by a mean of 0.25 eV (2.1%), which passes the limit of 3% that was set beforehand, as do its trends."], "members": [{"member": "e⁻ + TaHCl2 → TaHCl⁺ + Cl + 2 e⁻ (X = H)", "ωB97M-V": 12.74, "PBE0-D3(BJ)": 12.72, "r²SCAN-D4": 12.79, "B2GP-PLYP-D3(BJ)": 12.73, "CCSD(T)": 12.75}, {"member": "e⁻ + TaMeCl2 → TaMeCl⁺ + Cl + 2 e⁻ (X = Me)", "note": "The methods disagree on the spin of TaMeCl2: the singlet is lower in ωB97M-V, by up to 0.02 eV. The relaxed TaMeCl2 is taken as the triplet in every method.", "ωB97M-V": 12.12, "PBE0-D3(BJ)": 12.06, "r²SCAN-D4": 12.1, "B2GP-PLYP-D3(BJ)": 12.09, "CCSD(T)": 12.15}, {"member": "e⁻ + TaEtCl2 → TaEtCl⁺ (rearranged) + Cl + 2 e⁻ (X = Et)", "note": "TaEtCl⁺ has 1 new Ta–C contact at a bonding distance (2.47 Å) and 1 new Ta–H contact at a bonding distance (2.07 Å). So this value isn't comparable with an intact ion's. The singlet of TaEtCl2 lies too close to its triplet to be sure of its spin.", "ωB97M-V": 11.69, "PBE0-D3(BJ)": 11.63, "r²SCAN-D4": 11.66, "B2GP-PLYP-D3(BJ)": 11.69, "CCSD(T)": 11.72}, {"member": "e⁻ + TaFCl2 → TaFCl⁺ + Cl + 2 e⁻ (X = F)", "note": "The triplet of TaFCl2 lies too close to its singlet to be sure of its spin. In ωB97M-V, TaFCl2 is a mixture of spins (⟨S²⟩ is 0.29, against 0.00 for a pure singlet), and no energy is corrected for that.", "ωB97M-V": 12.88, "PBE0-D3(BJ)": 12.71, "r²SCAN-D4": 12.8, "B2GP-PLYP-D3(BJ)": 12.78, "CCSD(T)": 12.81}, {"member": "e⁻ + TaCl3 → TaCl2⁺ + Cl + 2 e⁻ (X = Cl)", "note": "The methods disagree on the spin of TaCl3: the triplet is lower in PBE0-D3(BJ), by up to 0.03 eV. The relaxed TaCl3 is taken as the singlet in every method. In ωB97M-V, TaCl3 is a mixture of spins (⟨S²⟩ is 0.43, against 0.00 for a pure singlet), and no energy is corrected for that.", "ωB97M-V": 12.68, "PBE0-D3(BJ)": 12.51, "r²SCAN-D4": 12.61, "B2GP-PLYP-D3(BJ)": 12.58, "CCSD(T)": 12.61}, {"member": "e⁻ + TaCl2Br → TaClBr⁺ + Cl + 2 e⁻ (X = Br)", "note": "The methods disagree on the spin of TaCl2Br: the singlet is lower in ωB97M-V, by up to 0.04 eV. The relaxed TaCl2Br is taken as the triplet in every method.", "ωB97M-V": 12.45, "PBE0-D3(BJ)": 12.39, "r²SCAN-D4": 12.41, "B2GP-PLYP-D3(BJ)": 12.36, "CCSD(T)": 12.4}, {"member": "e⁻ + TaCl2(NH2) → TaCl(NH2)⁺ + Cl + 2 e⁻ (X = NH2, amido)", "note": "The methods disagree on the spin of TaCl2(NH2): the triplet is lower in PBE0-D3(BJ), by up to 0.06 eV. The relaxed TaCl2(NH2) is taken as the singlet in every method. In ωB97M-V, TaCl2(NH2) is a mixture of spins (⟨S²⟩ is 0.53, against 0.00 for a pure singlet), and no energy is corrected for that. Its own record has more doubts.", "ωB97M-V": 12.12, "PBE0-D3(BJ)": 11.96, "r²SCAN-D4": 12.06, "B2GP-PLYP-D3(BJ)": 12.03, "CCSD(T)": 12.05}, {"member": "e⁻ + TaCl2(NMe2) → TaCl(NMe2)⁺ + Cl + 2 e⁻ (X = NMe2, dimethylamido)", "note": "The methods disagree on the spin of TaCl2(NMe2): the triplet is lower in PBE0-D3(BJ), by up to 0.02 eV. The relaxed TaCl2(NMe2) is taken as the singlet in every method. In ωB97M-V, TaCl2(NMe2) is a mixture of spins (⟨S²⟩ is 0.37, against 0.00 for a pure singlet), and no energy is corrected for that. Its own record has more doubts.", "ωB97M-V": 11.56, "PBE0-D3(BJ)": 11.35, "r²SCAN-D4": 11.42, "B2GP-PLYP-D3(BJ)": 11.44, "CCSD(T)": 11.49}, {"member": "e⁻ + TaCl2(OH) → TaCl(OH)⁺ + Cl + 2 e⁻ (X = OH, hydroxo)", "note": "The triplet of TaCl2(OH) lies too close to its singlet to be sure of its spin. In ωB97M-V, TaCl2(OH) is a mixture of spins (⟨S²⟩ is 0.32, against 0.00 for a pure singlet), and no energy is corrected for that.", "ωB97M-V": 12.26, "PBE0-D3(BJ)": 12.09, "r²SCAN-D4": 12.18, "B2GP-PLYP-D3(BJ)": 12.16, "CCSD(T)": 12.2}, {"member": "e⁻ + TaCl2(OMe) → TaCl(OMe)⁺ + Cl + 2 e⁻ (X = OMe, methoxo)", "note": "In ωB97M-V, TaCl2(OMe) is a mixture of spins (⟨S²⟩ is 0.26, against 0.00 for a pure singlet), and no energy is corrected for that.", "ωB97M-V": 12.01, "PBE0-D3(BJ)": 11.82, "r²SCAN-D4": 11.89, "B2GP-PLYP-D3(BJ)": 11.88, "CCSD(T)": 11.96}, {"member": "e⁻ + TaCl2(OEt) → TaCl(OEt)⁺ + Cl + 2 e⁻ (X = OEt, ethoxo)", "note": "In ωB97M-V, TaCl2(OEt) is a mixture of spins (⟨S²⟩ is 0.25, against 0.00 for a pure singlet), and no energy is corrected for that. The singlet of TaCl(OEt)⁺ lies too close to its triplet to be sure of its spin.", "ωB97M-V": 11.92, "PBE0-D3(BJ)": 11.71, "r²SCAN-D4": 11.79, "B2GP-PLYP-D3(BJ)": 11.78, "CCSD(T)": 11.91}], "agreement": {"margin": 0.05, "all methods": {"on_each_member's_sign": {"agree": 11, "disagree": 0}, "on_each_pair's_order": {"agree": 51, "disagree": 0, "too_close_to_tell": 4}}, "PBE0-D3(BJ) against ωB97M-V": {"on_each_member's_sign": {"agree": 11, "disagree": 0}, "on_each_pair's_order": {"agree": 52, "disagree": 0, "too_close_to_tell": 3}, "mean_difference": -0.135, "mean_absolute_difference_as_percent_of_the_mean_size": 1.1, "mean_absolute_difference_in_changes_between_members_as_percent_of_their_mean_size": 15.4}, "r²SCAN-D4 against ωB97M-V": {"on_each_member's_sign": {"agree": 11, "disagree": 0}, "on_each_pair's_order": {"agree": 53, "disagree": 0, "too_close_to_tell": 2}, "mean_difference": -0.0655, "mean_absolute_difference_as_percent_of_the_mean_size": 0.6, "mean_absolute_difference_in_changes_between_members_as_percent_of_their_mean_size": 12.5}, "B2GP-PLYP-D3(BJ) against ωB97M-V": {"on_each_member's_sign": {"agree": 11, "disagree": 0}, "on_each_pair's_order": {"agree": 53, "disagree": 0, "too_close_to_tell": 2}, "mean_difference": -0.0827, "mean_absolute_difference_as_percent_of_the_mean_size": 0.7, "mean_absolute_difference_in_changes_between_members_as_percent_of_their_mean_size": 10.5}, "CCSD(T) against ωB97M-V": {"on_each_member's_sign": {"agree": 11, "disagree": 0}, "on_each_pair's_order": {"agree": 52, "disagree": 0, "too_close_to_tell": 3}, "mean_difference": -0.0345, "mean_absolute_difference_as_percent_of_the_mean_size": 0.4, "mean_absolute_difference_in_changes_between_members_as_percent_of_their_mean_size": 9.0}}}, {"quantity": "the threshold at 0 K of dissociative attachment, with the electron on what remains, in eV", "methods_and_checks": ["A threshold is the least energy that an electron has to bring for the parts at rest, with no barrier or resonance calculated, and a negative one means that the step gives out energy. Single points in PySCF, in a triple-zeta basis with diffuse functions (quadruple zeta for CCSD(T)), on ωB97X-D3(BJ) structures, with a shared spin–orbit shift and, unless the value is vertical, zero-point energy. A member may never have been made. Each ion has the lowest form that any start reached. Other isomers weren't searched for, and may lie lower. Thresholds of attachment aren't checked against measurements."], "members": [{"member": "e⁻ + TaHCl2 → TaHCl⁻ + Cl (X = H)", "note": "The methods disagree on the spin of TaHCl⁻: the quintet is lower in PBE0-D3(BJ) and r²SCAN-D4, by up to 0.13 eV. The relaxed TaHCl⁻ is taken as the triplet in every method.", "ωB97M-V": 3.82, "PBE0-D3(BJ)": 4.06, "r²SCAN-D4": 4.24, "B2GP-PLYP-D3(BJ)": 3.94, "CCSD(T)": 3.81}, {"member": "e⁻ + TaMeCl2 → TaMeCl⁻ + Cl (X = Me)", "note": "The methods disagree on the spin of TaMeCl2: the singlet is lower in ωB97M-V, by up to 0.02 eV. The relaxed TaMeCl2 is taken as the triplet in every method. The methods disagree on the spin of TaMeCl⁻: the singlet is lower in r²SCAN-D4, by up to 0.05 eV. The relaxed TaMeCl⁻ is taken as the triplet in every method.", "ωB97M-V": 3.83, "PBE0-D3(BJ)": 4.09, "r²SCAN-D4": 4.29, "B2GP-PLYP-D3(BJ)": 3.94, "CCSD(T)": 3.77}, {"member": "e⁻ + TaEtCl2 → TaEtCl⁻ + Cl (X = Et)", "note": "The methods disagree on the spin of TaEtCl⁻: the singlet is lower in r²SCAN-D4, by up to 0.21 eV. The relaxed TaEtCl⁻ is taken as the triplet in every method. The singlet of TaEtCl2 lies too close to its triplet to be sure of its spin.", "ωB97M-V": 3.9, "PBE0-D3(BJ)": 4.13, "r²SCAN-D4": 4.33, "B2GP-PLYP-D3(BJ)": 4.02, "CCSD(T)": 3.83}, {"member": "e⁻ + TaFCl2 → TaFCl⁻ + Cl (X = F)", "note": "The methods disagree on the spin of TaFCl⁻: the singlet is lower in r²SCAN-D4, by up to 0.11 eV. The relaxed TaFCl⁻ is taken as the triplet in every method. The triplet of TaFCl2 lies too close to its singlet to be sure of its spin. Its own record has more doubts.", "ωB97M-V": 3.43, "PBE0-D3(BJ)": 3.52, "r²SCAN-D4": 3.82, "B2GP-PLYP-D3(BJ)": 3.44, "CCSD(T)": 3.31}, {"member": "e⁻ + TaCl3 → TaCl2⁻ + Cl (X = Cl)", "note": "The methods disagree on the spin of TaCl3: the triplet is lower in PBE0-D3(BJ), by up to 0.03 eV. The relaxed TaCl3 is taken as the singlet in every method. The methods disagree on the spin of TaCl2⁻: the singlet is lower in r²SCAN-D4, by up to 0.10 eV. The relaxed TaCl2⁻ is taken as the triplet in every method. Its own record has more doubts.", "ωB97M-V": 3.26, "PBE0-D3(BJ)": 3.41, "r²SCAN-D4": 3.71, "B2GP-PLYP-D3(BJ)": 3.31, "CCSD(T)": 3.17}, {"member": "e⁻ + TaCl2Br → TaClBr⁻ + Cl (X = Br)", "note": "The methods disagree on the spin of TaCl2Br: the singlet is lower in ωB97M-V, by up to 0.04 eV. The relaxed TaCl2Br is taken as the triplet in every method. The methods disagree on the spin of TaClBr⁻: the singlet is lower in r²SCAN-D4, by up to 0.09 eV. The relaxed TaClBr⁻ is taken as the triplet in every method.", "ωB97M-V": 3.07, "PBE0-D3(BJ)": 3.35, "r²SCAN-D4": 3.58, "B2GP-PLYP-D3(BJ)": 3.17, "CCSD(T)": 3.03}, {"member": "e⁻ + TaCl2(NH2) → TaCl(NH2)⁻ + Cl (X = NH2, amido)", "note": "The methods disagree on the spin of TaCl2(NH2): the triplet is lower in PBE0-D3(BJ), by up to 0.06 eV. The relaxed TaCl2(NH2) is taken as the singlet in every method. The methods disagree on the spin of TaCl(NH2)⁻: the singlet is lower in r²SCAN-D4, by up to 0.06 eV. The relaxed TaCl(NH2)⁻ is taken as the triplet in every method. Its own record has more doubts.", "ωB97M-V": 4.02, "PBE0-D3(BJ)": 4.13, "r²SCAN-D4": 4.41, "B2GP-PLYP-D3(BJ)": 4.06, "CCSD(T)": 3.86}, {"member": "e⁻ + TaCl2(NMe2) → TaCl(NMe2)⁻ + Cl (X = NMe2, dimethylamido)", "note": "The methods disagree on the spin of TaCl2(NMe2): the triplet is lower in PBE0-D3(BJ), by up to 0.02 eV. The relaxed TaCl2(NMe2) is taken as the singlet in every method. The methods disagree on the spin of TaCl(NMe2)⁻: the singlet is lower in r²SCAN-D4, by up to 0.06 eV. The relaxed TaCl(NMe2)⁻ is taken as the triplet in every method. Its own record has more doubts.", "ωB97M-V": 4.13, "PBE0-D3(BJ)": 4.22, "r²SCAN-D4": 4.46, "B2GP-PLYP-D3(BJ)": 4.21, "CCSD(T)": 4.04}, {"member": "e⁻ + TaCl2(OH) → TaCl(OH)⁻ + Cl (X = OH, hydroxo)", "note": "The methods disagree on the spin of TaCl(OH)⁻: the singlet is lower in r²SCAN-D4, by up to 0.09 eV. The relaxed TaCl(OH)⁻ is taken as the triplet in every method. The triplet of TaCl2(OH) lies too close to its singlet to be sure of its spin. Its own record has more doubts.", "ωB97M-V": 3.83, "PBE0-D3(BJ)": 3.9, "r²SCAN-D4": 4.17, "B2GP-PLYP-D3(BJ)": 3.84, "CCSD(T)": 3.7}, {"member": "e⁻ + TaCl2(OMe) → TaCl(OMe)⁻ + Cl (X = OMe, methoxo)", "note": "The methods disagree on the spin of TaCl(OMe)⁻: the singlet is lower in r²SCAN-D4, by up to 0.09 eV. The relaxed TaCl(OMe)⁻ is taken as the triplet in every method. In ωB97M-V, TaCl2(OMe) is a mixture of spins (⟨S²⟩ is 0.26, against 0.00 for a pure singlet), and no energy is corrected for that.", "ωB97M-V": 3.86, "PBE0-D3(BJ)": 3.92, "r²SCAN-D4": 4.19, "B2GP-PLYP-D3(BJ)": 3.9, "CCSD(T)": 3.76}, {"member": "e⁻ + TaCl2(OEt) → TaCl(OEt)⁻ + Cl (X = OEt, ethoxo)", "note": "The methods disagree on the spin of TaCl(OEt)⁻: the singlet is lower in r²SCAN-D4, by up to 0.10 eV. The relaxed TaCl(OEt)⁻ is taken as the triplet in every method. In ωB97M-V, TaCl2(OEt) is a mixture of spins (⟨S²⟩ is 0.25, against 0.00 for a pure singlet), and no energy is corrected for that.", "ωB97M-V": 3.88, "PBE0-D3(BJ)": 3.95, "r²SCAN-D4": 4.21, "B2GP-PLYP-D3(BJ)": 3.93, "CCSD(T)": 3.83}], "agreement": {"margin": 0.05, "all methods": {"on_each_member's_sign": {"agree": 11, "disagree": 0}, "on_each_pair's_order": {"agree": 36, "disagree": 2, "too_close_to_tell": 17}}, "PBE0-D3(BJ) against ωB97M-V": {"on_each_member's_sign": {"agree": 11, "disagree": 0}, "on_each_pair's_order": {"agree": 40, "disagree": 1, "too_close_to_tell": 14}, "mean_difference": 0.15, "mean_absolute_difference_as_percent_of_the_mean_size": 4.0, "mean_absolute_difference_in_changes_between_members_as_percent_of_their_mean_size": 27.4}, "r²SCAN-D4 against ωB97M-V": {"on_each_member's_sign": {"agree": 11, "disagree": 0}, "on_each_pair's_order": {"agree": 41, "disagree": 0, "too_close_to_tell": 14}, "mean_difference": 0.398, "mean_absolute_difference_as_percent_of_the_mean_size": 10.7, "mean_absolute_difference_in_changes_between_members_as_percent_of_their_mean_size": 20.1}, "B2GP-PLYP-D3(BJ) against ωB97M-V": {"on_each_member's_sign": {"agree": 11, "disagree": 0}, "on_each_pair's_order": {"agree": 42, "disagree": 0, "too_close_to_tell": 13}, "mean_difference": 0.0664, "mean_absolute_difference_as_percent_of_the_mean_size": 1.8, "mean_absolute_difference_in_changes_between_members_as_percent_of_their_mean_size": 13.6}, "CCSD(T) against ωB97M-V": {"on_each_member's_sign": {"agree": 11, "disagree": 0}, "on_each_pair's_order": {"agree": 39, "disagree": 0, "too_close_to_tell": 16}, "mean_difference": -0.0836, "mean_absolute_difference_as_percent_of_the_mean_size": 2.2, "mean_absolute_difference_in_changes_between_members_as_percent_of_their_mean_size": 14.3}}}]}